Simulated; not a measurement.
{"formula": "InGaP2", "space_group": "P-4m2", "property": "core-level binding energy in X-ray photoemission", "of": {"line": "P 2p3/2"}, "method": {"name": "HSE06 without the valence electrons' spin–orbit coupling, with a core electron taken out of one atom in a supercell of 32 atoms, and the valence electrons relaxed (ΔSCF)", "program": "dft", "known_error": "In our tests without moments, this calculation in HSE06 missed 25 measured lines of B to Ti by 0.45 eV on average, mostly on the low side."}, "notes": ["The hole leaves the supercell charged. The DFT code adds 0.24 eV for its periodic images, with the electrons' permittivity of 9.6 to 9.7 that it gives in r²SCAN.", "Counted from the valence band's top, an energy tells as much of that top as of the atom's charge, and a spectrum that is counted from the Fermi level would lie higher.", "The energies are the calculation's own, with no measured line to set their scale. In the supercell, the DFT code's search for a lower state of the electrons was off. Satellites, vibrations and surfaces are left out.", "The remaining notes are on the crystal's structure and ground state.", "The gap in r²SCAN is typically 20 to 30% too narrow, by our tests."], "caution": "The crystal's structure or ground state is in some doubt; see the notes after the results.", "structure": {"cell": {"a": 4.002, "c": 5.718}, "sites": [["In", "1a", 0, 0, 0], ["Ga", "1c", 0.5, 0.5, 0.5], ["P", "2g", 0, 0.5, 0.2714]], "relaxed_in": "r²SCAN", "starting_structure": "an ordered model of a disordered alloy, made by putting other elements into a structure from the Materials Project or the Crystallography Open Database and relaxing it with the learned potential PET-OMat"}, "values": {"binding_energy_from_the_valence_band_top_eV": 127.89, "counted_from": "the valence band's top"}, "ground_state": {"method": "r²SCAN", "program": "dft", "energy_above_hull_meV_per_atom": 29, "magnetic_order": "none"}, "notes_on_the_results": {"notes": ["The same calculation in plain r²SCAN gives 129.96 eV. Part of that difference is the core's own, and alike in all of the element's crystals.", "The remaining notes are on the crystal's structure and ground state.", "Another structure of this formula, one from Alexandria in space group I-42d, lies 17 meV per atom below the crystal."]}, "run_times": {"this_property": ["HSE06 single point (4 atoms, 128 k-points): 7 s on 16 vCPUs (AMD EPYC).", "r²SCAN DFPT permittivity and Born charges with their ground state (4 atoms, 245 k-points, 1,521-point k-mesh for the density and further k-points of its own for the field's response): 58 s on 4 vCPUs (AMD EPYC).", "pydefect, image-charge correction: 2 s on 4 vCPUs (AMD EPYC).", "HSE06 ΔSCF core-level binding energy from a ground state and a spin-polarised core-hole run (32 atoms, 16 k-points): 7.8 min on 32 vCPUs (AMD EPYC).", "r²SCAN single point (4 atoms, 128 k-points): 3 s on 4 vCPUs (AMD EPYC).", "r²SCAN ΔSCF core-level binding energy from a ground state and a spin-polarised core-hole run (32 atoms, 16 k-points): 36 s on 16 vCPUs (AMD EPYC).", "Together these used 4.4 vCPU-hours."]}}